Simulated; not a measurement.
{"property": "adsorption energy", "adsorbate": "MoO2Cl2", "adsorbate_name": "dichlorodioxomolybdenum", "adsorbate_formula": "Cl2MoO2", "surface": "bare WC(0001), ending in W", "series": ["Adsorption of MoO2Cl2 on the bare close-packed faces of TiN, TaN and WC, changing the compound"], "definition": "The energy of the slab with one adsorbate, less those of the relaxed clean slab and the free adsorbate, so that a negative one means binding. It has no zero-point, thermal or spin–orbit term.", "method": "Plane-wave PAW DFT, with a dipole correction and Gaussian smearing of 0.2 eV, extrapolated to none. r²SCAN+rVV10 relaxed the slabs at a cutoff of 570 eV with a shifted 2×2 mesh, and their energies are single points with a Γ-centred 3×3 mesh. rev-vdW-DF2 and vdW-DF2 each relaxed the lowest structure and its references again, with no search of its own (so a looser form may be lower in it) and with the slab scaled to its own lattice, at 510 eV (570 for vdW-DF2). The free adsorbate is in a box, at Γ with 0.01 eV of smearing. The DFT code's cutoffs are the middle of a smooth edge, and its single points have its search for lower electronic states. The slab's runs have no spin, and that with the adsorbate was tested for a magnetic state.", "slab": "The slab was cut from the bulk crystal, with 7 atomic layers, and W outermost on both sides. The lowest 3 are held at the bulk's places. Its cell has 48 W and 36 C, and one adsorbate on one side, which is 1.14 per nm².", "search": "The learned potential PET-MAD with D3 and another learned potential proposed poses from 208 starts and 48 further moves. DFT took a few steps in 13 trials, and went on to relax 3. The search was for the whole molecule, and didn't look for its reactions, whose products may lie much lower. Starts were put in contact, so a barrier may lie between the gas and a structure here.", "known_errors": "Against 5 measured energies of small molecules on RuO₂, IrO₂ and TiN, r²SCAN+rVV10 failed our check. It missed them by 0.47 eV on average (41% of their mean), mostly binding too strongly. The other methods' errors in the energies were 31% in rev-vdW-DF2, 17% in vdW-DF2 and 36% in RPBE. None of those adsorbates had Cl or Mo. Against the RPA on its own structures, on Cu, Ru, Mo and TiN, r²SCAN+rVV10 bound molecules more strongly by 0.42 eV on average (44%, in 38 cases), and atoms and radicals by 0.45 eV (12%, in 17). rev-vdW-DF2 did so by 21% and 13%. In 70 random cases, two searches that were at least as thorough as this one differed by over 0.05 eV in five (by up to 1.2 eV, or about 50%), and in a sixth only one of them found a minimum with the molecule whole. So a lower structure is missed in a few per cent or more. In 25 cases, 1.3 to 2 times the area moved the energy by 0.02 eV on average (1%), and 0.19 at most. On ten metallic faces two more held layers moved CO's and O's energies by 0.06 eV on average (2%), and by 0.13 at most.", "doubts": ["Some of these results are doubtful; see the notes after them."], "adsorption_energy_eV": {"r²SCAN+rVV10": -4.42, "rev-vdW-DF2": -4.11, "vdW-DF2": null}, "why_null": {"vdW-DF2": "It didn't keep this form in that functional. It is split into Cl2MoO (bonded to the surface's W) and O (bonded to the surface's W). Within the adsorbate 1 Mo–O bond opened."}, "agreement": "The 2 functionals agree on the sign. They span 0.31 eV, or 7% of r²SCAN+rVV10's value.", "lower_product_from_another_start": {"about": "So in r²SCAN+rVV10 the whole adsorbate is at best metastable. The barrier to this wasn't calculated and may be high, and other products may lie lower.", "binding": "It is split into ClMo (bonded to the surface's W), 2 × O (bonded to the surface's W) and Cl (bonded to the surface's W). Within the adsorbate 2 Mo–O and 1 Mo–Cl bonds opened.", "energy_from_the_same_zero_eV": {"r²SCAN+rVV10": -6.67, "rev-vdW-DF2": -6.04, "vdW-DF2": -4.77}}, "in_r²SCAN+rVV10": {"geometry": {"about": "A bond here is a distance within 0.4 Å of the sum of two covalent radii, or 0.3 Å with H.", "binding": "Its Mo is bonded to 1 W of the surface; 1 of its O is bonded to 1 W of the surface; 1 of its O is bonded to 3 W of the surface; 1 of its Cl is bonded to 1 W of the surface.", "bonds_to_the_surface": {"adsorbate Mo (which had bonds to 2 Cl and 2 O) to surface W (which had 3 C among its neighbours)": {"ang": [2.69], "bond_index_ICOBI": [0.61]}, "adsorbate O (which had bonds to 1 Mo) to surface W (which had 3 C among its neighbours)": {"ang": [2.0, 2.04, 2.12, 2.19], "bond_index_ICOBI": [0.6, 0.5, 0.42, 0.37]}, "adsorbate Cl (which had bonds to 1 Mo) to surface W (which had 3 C among its neighbours)": {"ang": [2.55], "bond_index_ICOBI": [0.36]}}, "height_of_its_lowest_O_over_the_outermost_W_ang": 1.3, "its_most_changed_bonds_free_and_adsorbed_ang": {"Mo–O": [[1.675, 2.069], [1.675, 1.786]], "Mo–Cl": [[2.249, 2.372], [2.249, 2.26]]}, "largest_move_in_the_slab_but_for_H_ang": {"W": 0.16}, "shortest_distance_to_its_periodic_images_ang": 6.62}, "parts_of_the_energy_eV": {"straining_the_slab": 0.43, "straining_the_adsorbate": 4.35, "joining_the_two_in_those_shapes": -9.2}, "rVV10's_term_within_the_whole_eV": -0.66, "bader_charges_e": {"net_on_the_adsorbate's_atoms": -1.72, "at_its_closest_bonds_before_and_after": {"adsorbate Mo (which had bonds to 2 Cl and 2 O)": [2.46, 1.56], "adsorbate Cl (which had bonds to 1 Mo)": [-0.48, -0.56], "adsorbate O (which had bonds to 1 Mo)": [-0.75, -0.99], "surface W (which had 3 C among its neighbours)": [0.72, 0.97]}}, "dipole_of_the_free_adsorbate_debye": 1.22, "work_function_clean_and_covered_eV": [5.17, 4.88], "d_band_centre_of_the_clean_site_from_the_fermi_level_eV": {"W": 0.42}, "vibrations": {"about": "Harmonic and unscaled. The slab is fixed but for atoms bonded to the adsorbate (unless 6.5 or more times as heavy as their partner), so some modes are partly the slab's. The zero-point change is with all of it fixed. The adsorbed list has only modes with over 12% of their kinetic energy on the adsorbate. Modes against the surface are rough, and those under 100 cm⁻¹ aren't listed.", "free_per_cm": [1036, 1007, 458, 440, 344, 240, 207, 177, 117], "adsorbed_per_cm": [721, 591, 466, 456, 409, 363, 290, 239, 213, 197, 194, 164, 158, 155, 142, 125], "change_of_zero_point_energy_on_adsorption_eV": 0.02}, "other_relaxed_structures": [{"binding": "Its Mo is bonded to 2 W of the surface; 1 of its O is bonded to 3 W of the surface; 1 of its O is bonded to 1 W of the surface; 2 of its Cl are each bonded to 1 W of the surface.", "closest_bonds": ["adsorbate Mo (which had bonds to 2 Cl and 2 O) to surface W (which had 3 C among its neighbours), 2.68 Å", "adsorbate Mo (which had bonds to 2 Cl and 2 O) to surface W (which had 3 C among its neighbours), 2.80 Å"], "energy_from_the_same_zero_eV": -3.86}], "structure": {"about": "In Å, from the slab's nearest atom, with z along the outward normal.", "cell_ang": [[10.071, 0.0, 0.0], [-5.035, 8.721, 0.0], [0.0, 0.0, 29.0]], "adsorbate": ["Mo -1.86 -0.49 2.26", "O -3.60 -0.14 1.20", "O -0.10 -0.32 1.98", "Cl -2.47 -2.06 3.77", "Cl -2.18 1.85 2.47"], "nearest_atoms_of_the_slab": ["W 0.00 0.00 0.00", "W -5.18 -0.07 -0.09", "W -2.67 -1.55 -0.08", "W -2.65 1.43 0.00", "C -3.46 -0.04 -1.46", "W -0.12 -3.00 -0.09", "W -0.08 2.86 -0.12", "W 2.43 -1.52 -0.12", "W -5.16 -3.00 -0.13", "W -2.63 4.31 -0.12", "W -5.16 2.88 -0.11", "C -0.95 -1.50 -1.41", "W 2.43 1.41 -0.13", "C 1.57 -0.05 -1.47", "C -5.99 -1.51 -1.47", "C -5.98 1.39 -1.47", "C -0.95 1.39 -1.42"]}}, "as_the_other_functionals_relaxed_it": {"rev-vdW-DF2": {"lattice_longer_by_percent": 0.3, "bond_from_its_Mo_to_W_ang": 2.71}}, "orbital_levels_from_the_vacuum_eV": {"about": "An empty level within 1.2 eV of the vacuum is left out.", "r²SCAN+rVV10": {"free_adsorbate": {"highest_filled": -8.68, "lowest_empty": -4.51}}}, "notes_on_the_results": {"doubts": ["It counts as whole, but has 1 Mo–O bond stretched by over 18%, and so has gone part of the way to a reaction."]}, "runs_below": "They are those on the slab with its adsorbate, and any that ran out of memory. The references' had like inputs, and are left out with their warnings. The first steps were stopped after six on purpose, which the DFT code can call a failure.", "run_times": ["relaxations with a learned potential, and not DFT (89 atoms): 26 s on one shared H100.", "search for poses with the learned potential PET-MAD-S 1.6.0 and D3 (89 atoms): 768 s on 16 vCPUs (Intel Xeon).", "r²SCAN+rVV10 first steps from several poses in the DFT code, 4 runs (89 atoms): 109 to 1,554 s each on 8 vCPUs (AMD EPYC, Intel Xeon).", "r²SCAN+rVV10 relaxation, 3 runs (89 atoms): 183 to 236 s each on 8 vCPUs (Intel Xeon).", "r²SCAN+rVV10 forces at displaced structures, for vibrations, in the DFT code (89 atoms): 2,604 s on 8 vCPUs (Intel Xeon).", "r²SCAN+rVV10 single point (89 atoms): 1,134 s on 16 vCPUs (Intel Xeon).", "r²SCAN+rVV10 single point, 2 runs (89 atoms): 723 to 915 s each on 8 vCPUs (Intel Xeon).", "rev-vdW-DF2 relaxation, 2 runs (89 atoms): 146 to 188 s each on 8 vCPUs (Intel Xeon).", "rev-vdW-DF2 single point, 2 runs (89 atoms): 64 to 171 s each on 8 vCPUs (AMD EPYC, Intel Xeon).", "vdW-DF2 relaxation, 2 runs (89 atoms): 156 to 401 s each on 8 vCPUs (AMD EPYC, Intel Xeon).", "vdW-DF2 single point, 2 runs (89 atoms): 182 to 206 s each on 8 vCPUs (Intel Xeon)."]}